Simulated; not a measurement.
{"formula": "GaSb", "space_group": "F-43m", "property": "surface energy and band edges", "of": {"face": "(1 1 1)", "terminations": ["Sb, with Ga at 0.88 Å beneath it as cut", "Ga, with Sb at 0.88 Å beneath it as cut"]}, "method": {"name": "r²SCAN+rVV10 on a slab", "program": "dft"}, "notes": ["The cut breaks 6.2 Ga–Sb (2.64 Å) bonds per nm², for the two new faces together.", "The slab's two sides differ, so its energy and stress are their means, and any pair of numbers is in the order of the terminations.", "The slab is bare and stoichiometric. A learned potential (PET-OMat) chose its cut.", "The values leave out spin–orbit coupling.", "The remaining notes are on the crystal's structure and ground state.", "Without spin–orbit coupling, a narrow gap in r²SCAN+rVV10 of a compound of Sb, Te, Hg or Tl can be too wide as well as too narrow.", "With spin–orbit coupling a gap in r²SCAN+rVV10 is usually too narrow, so it needn't be nearer the real one than the gap without."], "caution": "Some of these results are doubtful; see the notes after them.", "structure": {"cell": {"a": 6.104}, "sites": [["Ga", "4a", 0, 0, 0], ["Sb", "4c", 0.25, 0.25, 0.25]], "relaxed_in": "r²SCAN+rVV10", "starting_structure": "a calculated one from the Materials Project", "slab": {"atoms": 12, "thickness_A": 21.1, "surface_cell": {"a": 4.32, "b": 4.32, "gamma": 120.0}}}, "values": {"mean_surface_energy_J_per_m2": null, "ionisation_energy_eV": null, "electron_affinity_eV": null}, "measured": ["The measured ionisation energy is 4.91 eV, on the (110) face (quoted by Cipriano et al., Nanoscale, 2020).", "A measured value depends on the face, and on how clean and flat the surface was."], "ground_state": {"method": "r²SCAN+rVV10", "program": "dft", "energy_above_hull_meV_per_atom": 0, "magnetic_order": "none"}, "notes_on_the_results": {"notes": ["As cut, the slab seems to have an electric field inside, from a polar cut or from charge that passes between its sides, and it wasn't relaxed. Another termination of this face needn't have one. Such a field tilts a slab's levels, and makes its energy depend on its thickness. So its figures are unreliable, and none is given as a value."], "on_the_method": {"known_error": "None applies, since it gives no value."}}, "run_times": {"this_property": ["The learned potential PET-OMat, first guess at the structure, which DFT may not use (2 atoms): 9 s on 4 vCPUs (AMD EPYC).", "The learned potential PET-OMat, screening and relaxations of candidate slabs, 4 runs (at most 128 atoms): from 22 s (1 face) to 77 s (7 faces) on 16 vCPUs (AMD EPYC), summing to 2.8 min.", "r²SCAN+rVV10 relaxation in a fixed cell, 6 runs (cell with vacuum): from 31 s (14 atoms, 24 k-points, 3 steps) to 17 min (44 atoms, 9 k-points, 5 steps) on 16 vCPUs, summing to 28 min.", "r²SCAN+rVV10 single point, 9 runs: from 4 s (2 atoms, 490 k-points) to 34 s (14 atoms, 35 k-points, cell with vacuum) on 4 vCPUs (AMD EPYC), summing to 2.5 min.", "r²SCAN+rVV10 single point, 10 runs: from 22 s (12 atoms, 169 k-points, cell with vacuum) to 6.8 min (44 atoms, 56 k-points, cell with vacuum) on 16 vCPUs, summing to 22 min.", "r²SCAN+rVV10 single point with band energies, 3 runs (cell with vacuum): from 34 s (20 atoms, 35 k-points, bands at 26 k-points) to 11 min (44 atoms, 16 k-points, bands at 20 k-points) on 16 vCPUs, summing to 14 min.", "r²SCAN+rVV10 single point with band energies (2 atoms, 7×7×7 k-mesh, bands at 1 k-point): 2 s on 4 vCPUs (AMD EPYC).", "HSE06 single point with band energies (2 atoms, 7×7×7 k-mesh, bands at 3 k-points): 57 s on 16 vCPUs (Intel Xeon).", "HSE06 single point, 3 runs (cell with vacuum): from 2.5 min (20 atoms, 9 k-points) to 23 min (32 atoms, 6 k-points) on 16 vCPUs (AMD EPYC), summing to 29 min.", "Together these used 26 vCPU-hours.", "These runs were for 4 cuts of its faces together."]}}